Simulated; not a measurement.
{"material": "amorphous SiO₂/largely crystalline HfO₂ with an oxide layer of 75% Dy and 25% Sn", "family": "dipole layers between amorphous silica and largely crystalline hafnia", "design": {"dopant": "Dy", "codopant": "Sn", "share": 25}, "added_cations_1e14_per_cm2": {"Dy": 5.44, "Sn": 1.81}, "method": "Learned potentials made this structure. NEP89 quenched the two films, and PET-MAD relaxed them, and then, with every mass set to 25 u, melted the middle of the stack at 5000 K, held it at 3200 K for 4.5 ps, cooled it to 1400 K in 9 ps and then to 100 K, and relaxed it. r²SCAN in our DFT code at 500 eV (PAW, Γ point, dipole correction) then relaxed it for up to 12 steps, towards 0.12 eV/Å. Atoms tagged 0 stayed where the potentials put them, and those tagged 2 moved as one body. The undoped stacks' and crystalline oxides' values were calculated beforehand in our DFT code, with the same PAW files. A threshold shift is the vacuum step of a blank, which is the same stack with a layer of HfO₂, less this stack's. The learned potential is poor for open 4f shells, so it melted Y in place of Dy, and only the DFT relaxation tells the two apart. There Dy is trivalent, with its 4f electrons held in the core, so their levels are left out of the gap.", "check_against_measurements": "This method missed its check: for six elements, differences between mean shifts were 0.32 V off, where 0.25 was allowed and predicting no change gives 0.44. That supports a large change's direction, and not its size. The other quantities are unchecked. Measured with Dy alone, in other stacks: about −0.25 V from a 1 nm cap, of which an unknown share reached the interface (Van Elshocht et al., Journal of Vacuum Science and Technology B 27, 209, 2009). No measured shift was compared for Sn.", "limits": "There is no silicon channel, gate metal or fixed charge, and the layer was put at the interface by hand. The potentials have no explicit long-range electrostatics. PET-MAD's energies favour large dipoles more than r²SCAN's do, so it probably exaggerates differences between layers. The slab's free faces can set its gap. The melt's height is fixed by an assumed volume for each oxide, which the added thickness mostly repeats.", "note": "This is one small glass. Its step scatters from glass to glass by 0.6 to 1.2 V, depending on the layer, so only the mean of many is a prediction. A state's shares are as our DFT code divides it among the atoms, and another division would give other shares.", "caution": "Some of these results are doubtful; see the notes after them.", "zero_of_the_shifts": "The blank only adds HfO₂ to HfO₂, which should shift nothing, yet its vacuum step lies 0.26 ± 0.05 V from that of the stack with no layer, for an unknown cause. So the zero of these shifts is unsure by about that much, and those from the blank were mostly more negative than the measured ones. This layer's mean shift is negative from the blank and positive from the stack with no layer, so the calculation doesn't show which way it moves a threshold.", "threshold_shift_of_all_cells_V": {"mean": -0.245, "standard_error": 0.073, "cells": 123, "mean_from_the_stack_with_no_layer": 0.01}, "r2SCAN": {"vacuum_step_hafnia_less_silica_eV": -1.278, "slab_gap_eV": 4.04, "highest_filled_state_shares": {"O": 0.95, "Si": 0.02, "Hf": 0.0, "Dy": 0.02, "Sn": 0.0}, "lowest_empty_state_shares": {"O": 0.6, "Si": 0.01, "Hf": 0.18, "Dy": 0.07, "Sn": 0.13}, "threshold_shift_V": 0.481, "largest_force_left_eV_per_angstrom": 0.113, "dopants": {"Dy": {"effective_coordination_number": 5.11, "oxygen_bond_angstrom": 2.26, "share_of_its_oxygens_on_Si": 0.35, "share_of_its_oxygens_on_Hf": 0.62}, "Sn": {"effective_coordination_number": 5.37, "oxygen_bond_angstrom": 2.052, "share_of_its_oxygens_on_Si": 0.18, "share_of_its_oxygens_on_Hf": 0.73}}, "Si_O_Si_bridges": 43, "oxygens_on_one_Si": 10, "O_O_bonds": 0}, "structure_from_the_learned_potentials": {"cell_angstrom": [10.5, 10.5, 29.0], "elements": "O Si O O Si O O O Si O O O Si Si O O Si O O Si Si Si O O O O O O O Si Si O O Si O Si Si O Si O O O O O O O Si O O Si O Si O Si O Si O O O Si O O O Si O O Si Si O O O O O O Hf O O Hf O Hf O Hf O O Hf O O O O O O Hf O O Hf Hf O O Hf O Hf O O O O O O Hf Hf Hf O Hf O Hf Hf O Hf O O O O Hf O O O Hf Hf O O Hf O O O Hf O O Hf O O O Hf O O O Dy O O O O O Sn O O Dy O O O O Dy O Sn Dy O Dy Dy", "tags": "111010011110011110000000011011011100110100001000111110100110100100001011222122221211212122112121111122112111112221121122112212211222121112221221111111111111111111111", "positions_angstrom": [[9.26, 9.52, 10.459], [8.846, 5.779, 14.47], [5.999, 6.211, 9.037], [5.727, 4.44, 7.315], [4.408, 7.172, 11.87], [9.86, 3.636, 5.916], [4.069, 10.345, 7.654], [7.765, 7.46, 10.471], [9.622, 9.432, 12.041], [6.922, 3.911, 9.711], [4.212, 5.619, 12.164], [3.89, 1.062, 5.312], [5.192, 7.603, 6.1], [5.71, 1.411, 11.406], [0.866, 4.702, 9.906], [3.268, 5.666, 8.992], [1.677, 5.906, 9.186], [2.062, 2.992, 5.664], [9.553, 6.292, 6.074], [6.739, 4.906, 8.473], [4.602, 10.347, 6.109], [10.162, 10.208, 6.542], [0.714, 2.523, 7.852], [4.682, 3.587, 5.228], [3.867, 2.398, 7.57], [9.863, 6.243, 11.44], [2.403, 0.629, 12.13], [0.279, 1.008, 5.744], [8.854, 2.172, 9.167], [8.431, 8.561, 9.404], [3.622, 2.554, 5.951], [1.966, 9.616, 10.16], [4.711, 2.299, 12.46], [8.442, 6.903, 11.865], [6.201, 0.14, 6.276], [4.479, 6.776, 8.943], [1.814, 8.376, 11.133], [0.54, 1.371, 10.31], [4.22, 1.172, 8.596], [2.945, 1.379, 9.563], [7.399, 4.626, 5.34], [4.439, 8.884, 5.402], [8.222, 4.952, 7.787], [5.248, 6.187, 5.305], [5.392, 1.282, 9.741], [1.017, 6.368, 7.781], [5.783, 4.693, 5.723], [9.318, 7.638, 8.409], [1.526, 7.133, 10.216], [10.485, 4.718, 11.293], [5.564, 7.737, 12.789], [1.984, 0.687, 10.599], [9.632, 0.234, 12.94], [8.778, 4.847, 6.24], [5.823, 10.49, 12.113], [7.301, 9.563, 6.779], [8.658, 9.953, 6.0], [0.856, 4.273, 12.561], [0.591, 8.661, 12.206], [10.303, 7.266, 7.165], [7.209, 2.078, 11.403], [10.142, 0.188, 8.096], [4.367, 7.405, 7.47], [8.062, 2.953, 10.351], [7.586, 9.566, 8.382], [0.325, 8.695, 6.511], [10.347, 1.604, 8.863], [0.586, 2.57, 6.236], [9.184, 3.772, 11.161], [6.732, 8.081, 6.377], [8.573, 8.343, 12.71], [4.383, 7.672, 10.287], [8.653, 9.529, 21.758], [5.154, 6.806, 21.957], [1.654, 8.28, 23.343], [5.418, 9.636, 18.222], [3.396, 1.885, 23.767], [10.4, 0.444, 22.237], [5.147, 4.277, 21.76], [10.4, 5.693, 22.244], [8.051, 6.721, 15.502], [5.156, 8.28, 23.348], [3.316, 5.404, 20.139], [8.076, 10.322, 15.242], [6.902, 0.442, 22.244], [3.697, 4.224, 17.639], [6.899, 1.882, 23.772], [6.83, 5.419, 20.155], [10.404, 9.576, 23.71], [1.652, 6.806, 21.955], [9.048, 4.222, 14.923], [8.792, 9.369, 19.628], [1.65, 1.556, 21.951], [5.917, 8.664, 16.032], [8.648, 3.029, 23.348], [1.742, 9.857, 19.617], [5.289, 2.839, 18.981], [3.796, 0.923, 17.393], [6.692, 6.795, 16.94], [9.849, 1.904, 16.276], [1.648, 3.028, 23.344], [6.907, 9.576, 23.72], [2.874, 7.896, 15.951], [0.483, 9.105, 15.267], [3.403, 7.136, 23.767], [10.313, 5.435, 19.978], [3.49, 2.899, 14.992], [5.038, 4.777, 19.427], [10.163, 0.36, 14.873], [1.593, 4.8, 19.287], [10.4, 1.881, 23.768], [3.401, 5.693, 22.242], [8.652, 6.806, 21.956], [4.633, 2.616, 16.774], [7.211, 10.027, 17.031], [8.65, 1.559, 21.955], [4.025, 9.509, 16.768], [1.103, 0.054, 17.799], [3.406, 9.578, 23.718], [10.405, 7.134, 23.771], [5.247, 5.974, 15.601], [8.543, 4.589, 19.539], [5.159, 9.527, 21.762], [5.152, 1.555, 21.958], [8.754, 2.84, 18.729], [8.654, 8.28, 23.345], [6.901, 5.692, 22.245], [1.651, 6.032, 17.687], [6.027, 3.367, 15.544], [3.401, 0.442, 22.241], [6.891, 4.324, 23.722], [1.658, 9.527, 21.757], [3.409, 0.419, 20.123], [5.148, 3.03, 23.346], [7.025, 0.236, 20.1], [0.072, 8.448, 19.325], [10.364, 1.564, 18.247], [8.642, 4.279, 21.764], [6.905, 7.132, 23.772], [1.648, 4.277, 21.761], [5.258, 0.796, 19.31], [10.393, 4.324, 23.718], [3.396, 4.327, 23.719], [5.036, 6.381, 18.138], [1.632, 7.45, 14.107], [1.28, 1.553, 14.42], [1.148, 3.037, 18.669], [7.944, 5.878, 13.044], [10.408, 6.246, 14.42], [7.728, 5.106, 17.723], [3.272, 1.306, 13.742], [4.218, 10.377, 14.792], [2.59, 5.424, 14.858], [7.93, 3.143, 16.533], [2.766, 8.723, 18.344], [2.934, 7.967, 12.284], [6.436, 1.374, 17.257], [8.896, 0.031, 18.02], [0.915, 3.867, 14.601], [10.389, 0.423, 20.106], [3.494, 6.013, 16.636], [6.356, 9.37, 13.805], [7.754, 8.239, 18.19], [4.761, 4.503, 13.932], [0.88, 8.168, 17.276]]}, "structure_after_r2SCAN": {"cell_angstrom": [10.5, 10.5, 29.0], "elements": "O Si O O Si O O O Si O O O Si Si O O Si O O Si Si Si O O O O O O O Si Si O O Si O Si Si O Si O O O O O O O Si O O Si O Si O Si O Si O O O Si O O O Si O O Si Si O O O O O O Hf O O Hf O Hf O Hf O O Hf O O O O O O Hf O O Hf Hf O O Hf O Hf O O O O O O Hf Hf Hf O Hf O Hf Hf O Hf O O O O Hf O O O Hf Hf O O Hf O O O Hf O O Hf O O O Hf O O O Dy O O O O O Sn O O Dy O O O O Dy O Sn Dy O Dy Dy", "tags": "111010011110011110000000011011011100110100001000111110100110100100001011222122221211212122112121111122112111112221121122112212211222121112221221111111111111111111111", "positions_angstrom": [[9.272, 9.56, 10.382], [8.806, 6.002, 14.365], [5.99, 6.197, 9.055], [5.727, 4.44, 7.315], [4.404, 7.296, 11.76], [9.86, 3.636, 5.916], [4.069, 10.345, 7.654], [7.697, 7.541, 10.42], [9.63, 9.502, 11.952], [6.936, 3.927, 9.72], [4.16, 5.735, 11.938], [3.89, 1.062, 5.312], [5.192, 7.603, 6.1], [5.663, 1.488, 11.328], [0.837, 4.708, 9.865], [3.274, 5.666, 8.998], [1.683, 5.903, 9.177], [2.062, 2.992, 5.664], [9.553, 6.292, 6.074], [6.739, 4.906, 8.473], [4.602, 10.347, 6.109], [10.162, 10.208, 6.542], [0.714, 2.523, 7.852], [4.682, 3.587, 5.228], [3.867, 2.398, 7.57], [9.79, 6.286, 11.316], [2.374, 0.538, 12.08], [0.279, 1.008, 5.744], [8.852, 2.168, 9.175], [8.432, 8.583, 9.371], [3.622, 2.554, 5.951], [1.94, 9.638, 10.013], [4.622, 2.401, 12.298], [8.403, 6.982, 11.78], [6.201, 0.14, 6.276], [4.479, 6.776, 8.943], [1.821, 8.43, 11.029], [0.547, 1.39, 10.301], [4.22, 1.172, 8.596], [2.983, 1.409, 9.595], [7.399, 4.626, 5.34], [4.439, 8.884, 5.402], [8.222, 4.952, 7.787], [5.248, 6.187, 5.305], [5.436, 1.346, 9.663], [1.017, 6.368, 7.781], [5.783, 4.693, 5.723], [9.318, 7.638, 8.409], [1.533, 7.124, 10.214], [10.449, 4.771, 11.24], [5.586, 7.778, 12.692], [1.976, 0.679, 10.549], [9.621, 0.342, 12.786], [8.778, 4.847, 6.24], [5.694, 10.553, 12.004], [7.301, 9.563, 6.779], [8.658, 9.953, 6.0], [0.854, 4.412, 12.507], [0.59, 8.733, 12.092], [10.303, 7.266, 7.165], [7.189, 2.095, 11.406], [10.142, 0.188, 8.096], [4.367, 7.405, 7.47], [8.064, 2.958, 10.358], [7.586, 9.566, 8.382], [0.325, 8.695, 6.511], [10.347, 1.604, 8.863], [0.586, 2.57, 6.236], [9.186, 3.768, 11.176], [6.732, 8.081, 6.377], [8.573, 8.429, 12.625], [4.387, 7.796, 10.187], [8.489, 9.912, 21.453], [4.989, 7.19, 21.652], [1.49, 8.664, 23.038], [5.304, 9.9, 17.993], [3.231, 2.268, 23.462], [10.236, 0.827, 21.932], [4.982, 4.66, 21.456], [10.236, 6.076, 21.939], [8.002, 7.009, 15.33], [4.991, 8.663, 23.042], [3.175, 5.735, 19.845], [8.01, 10.541, 15.039], [6.737, 0.826, 21.939], [3.617, 4.489, 17.399], [6.735, 2.265, 23.467], [6.689, 5.764, 19.861], [10.239, 9.959, 23.405], [1.487, 7.189, 21.65], [9.017, 4.468, 14.852], [8.66, 9.684, 19.364], [1.486, 1.94, 21.646], [5.827, 8.898, 15.81], [8.483, 3.412, 23.043], [1.597, 10.178, 19.329], [5.199, 3.124, 18.733], [3.685, 1.183, 17.191], [6.575, 7.063, 16.708], [9.769, 2.186, 16.023], [1.484, 3.411, 23.039], [6.742, 9.959, 23.415], [2.8, 8.126, 15.762], [0.416, 9.304, 15.068], [3.239, 7.52, 23.462], [10.15, 5.771, 19.67], [3.366, 3.105, 14.796], [4.904, 5.067, 19.17], [10.108, 0.56, 14.712], [1.444, 5.09, 19.059], [10.236, 2.265, 23.463], [3.237, 6.076, 21.937], [8.488, 7.19, 21.651], [4.536, 2.856, 16.549], [7.092, 10.297, 16.804], [8.486, 1.942, 21.65], [3.919, 9.756, 16.551], [0.954, 0.336, 17.499], [3.241, 9.962, 23.413], [10.24, 7.517, 23.466], [5.174, 6.205, 15.386], [8.395, 4.889, 19.268], [4.994, 9.91, 21.457], [4.987, 1.938, 21.653], [8.652, 3.139, 18.477], [8.49, 8.663, 23.04], [6.736, 6.075, 21.94], [1.524, 6.28, 17.436], [5.92, 3.592, 15.296], [3.236, 0.826, 21.936], [6.727, 4.708, 23.416], [1.493, 9.911, 21.452], [3.233, 0.774, 19.84], [4.983, 3.414, 23.041], [6.889, 0.579, 19.816], [-0.062, 8.766, 19.084], [10.25, 1.871, 17.984], [8.478, 4.662, 21.458], [6.741, 7.516, 23.467], [1.484, 4.66, 21.456], [5.102, 1.079, 19.053], [10.229, 4.708, 23.413], [3.232, 4.711, 23.414], [4.895, 6.696, 17.899], [1.581, 7.636, 13.958], [1.211, 1.752, 14.233], [1.051, 3.336, 18.388], [7.891, 5.985, 12.957], [10.355, 6.468, 14.286], [7.549, 5.341, 17.459], [3.192, 1.482, 13.574], [4.146, 10.601, 14.642], [2.543, 5.633, 14.668], [7.807, 3.369, 16.313], [2.618, 9.003, 18.12], [2.954, 8.1, 12.187], [6.299, 1.631, 17.002], [8.764, 0.345, 17.761], [0.865, 4.035, 14.542], [10.251, 0.766, 19.82], [3.411, 6.268, 16.424], [6.396, 9.462, 13.634], [7.638, 8.526, 17.966], [4.632, 4.72, 13.766], [0.761, 8.387, 17.068]]}, "notes_on_the_results": {"known_limit": "Where our DFT code holds a lanthanide's 4f shell in the core, it uses pslibrary's PAW files with an added f projector. That projector was set by agreement with VASP, so a repeat in VASP isn't wholly independent. "}, "run_times": ["melt and quench of 2 cells with the learned potential PET-MAD, 64 runs (165 atoms): 2,145 to 5,283 s each on 4 vCPUs (AMD EPYC, Intel Xeon).", "r²SCAN relaxation in our DFT code, 126 runs (165 atoms): 118 to 1,327 s each on 16 vCPUs (AMD EPYC, Intel Xeon).", "HSE06 single point in our DFT code, 4 runs (165 atoms): 868 to 1,175 s each on 16 vCPUs (AMD EPYC, Intel Xeon)."]}